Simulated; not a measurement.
{"formula": "C20H12Cl4N2O2", "space_group": "P-1", "property": "relaxed structure and formation energy", "method": {"name": "r²SCAN+rVV10", "program": "dft", "known_error": "On molecular and organic crystals with hydrogen in our tests, none with a Hubbard U, it put 14 formation energies 0.1 eV per atom below their measured enthalpies, and made volumes 5% too small, on average. Its competing phases and elements may have used any of our builds. Put on one zero, their energies agreed within 0.13 meV per atom in nine of ten, but about one magnetic run in fifty ended in another state."}, "notes": ["The hull is built from a list of measured and predicted phases of these elements, in the same method. Most of those were relaxed by a learned potential and then loosely by DFT, which in a few left the potential's cell as it was.", "The formation energy leaves out zero-point energy, which matters with so much hydrogen.", "The cohesive energy is relative to free atoms, and not to free molecules.", "An organic compound can lie far above the hull and still keep, since its bonds change only over high barriers.", "The groups are judged by their atoms' distances, and leave out bonds to metals.", "A label such as C1 counts that element's sites, in the structure's order.", "The formation energy is relative to graphite, H₂ molecules, O₂ molecules, N₂ molecules and Cl₂ molecules.", "Our list of phases has no other structure of this formula, so none was compared.", "In a crystal of molecules, the gap in r²SCAN+rVV10 was typically 35 to 45% narrower than by G₀W₀ in our tests."], "values": {"formation_energy_eV_per_atom": -0.088, "energy_above_hull_meV_per_atom": 329, "cohesive_energy_eV_per_atom": 5.16, "band_gap_eV": 3.44, "gap_is_direct": true, "least_direct_gap_eV": 3.44, "density_g_per_cm3": 1.66, "volume_Å3_per_atom": 11.36, "magnetic_order": "none", "covalent_groups_of_non_metals_per_formula_unit": {"C7H3Cl2NO": 2, "C6H6": 1}, "dimensions_of_bonding": 0, "is_polar": false, "nearest_neighbours_Å": {"H–O": 0.99, "C–H": 1.08, "C–N": 1.16, "C–O": 1.32, "C–C": 1.38, "C–Cl": 1.72}, "neighbours": {"C1, C2, C8, C9 and C10": "1 H at 1.08 to 1.09 Å and 2 C at 1.38 to 1.40 Å (C–C–C 119 to 120°)", "C3 and C5": "2 C at 1.38 to 1.41 Å (122° apart) and 1 Cl at 1.72 Å", "C4": "3 C (2 at 1.40 and 1 at 1.42 Å)", "C6": "1 O at 1.32 Å and 2 C at 1.41 Å", "C7": "1 N at 1.16 Å and 1 C at 1.42 Å (N–C–C 179°)", "H1, H2, H3, H4 and H6": "1 C at 1.08 to 1.09 Å", "H5": "1 O at 0.99 Å, facing 1 N at 1.83 Å (O–H···N 147°)", "O": "1 H at 0.99 Å and 1 C at 1.32 Å", "N": "1 C at 1.16 Å", "Cl1 and Cl2": "1 C at 1.72 Å"}, "lowest_mixture_of_other_formulas": [{"formula": "C", "share_of_atoms": 0.487}, {"formula": "NH4Cl", "space_group": "P-43m", "share_of_atoms": 0.25, "formation_energy_eV_per_atom": -0.706, "structure_is_from": "the Materials Project"}, {"formula": "(H3O)Cl", "space_group": "R3m", "share_of_atoms": 0.125, "formation_energy_eV_per_atom": -0.969, "structure_is_from": "the Materials Project"}, {"formula": "NH4(HCl)3Cl", "space_group": "R3c", "share_of_atoms": 0.1, "formation_energy_eV_per_atom": -0.674, "structure_is_by_analogy": true}, {"formula": "CO2", "space_group": "Pa-3", "share_of_atoms": 0.037, "formation_energy_eV_per_atom": -1.384, "structure_is_from": "the Materials Project"}], "energy_above_that_mixture_meV_per_atom": 329}, "measured": ["Measured at 174 K: a = 7.420 Å, b = 8.386 Å, c = 8.808 Å, α = 73.82°, β = 66.99° and γ = 79.04° (Britton, Acta Crystallographica B, 2006; COD 2100367). The relaxed volume is 5.8% smaller. In the measured cell, the relaxed fractional coordinates put every atom but H within 0.06 Å of its measured place, and every H within 0.20 Å. A measured place of H is often rough, above all where it was found with X-rays, which hardly see H and put it too near the atom that it is bonded to.", "Measured: volume 12.06 Å³/atom (174 K, diffraction)."], "structure": {"cell": {"a": 7.189, "b": 8.231, "c": 8.686, "alpha": 73.85, "beta": 67.6, "gamma": 79.12}, "sites": [["C", "2i", 0.0009, 0.0111, 0.2324], ["C", "2i", 0.0699, 0.3076, 0.1406], ["C", "2i", 0.0799, 0.6622, 0.7112], ["C", "2i", 0.1105, 0.143, 0.1122], ["C", "2i", 0.1481, 0.9556, 0.6199], ["C", "2i", 0.193, 0.7921, 0.587], ["C", "2i", 0.2655, 0.1092, 0.9617], ["C", "2i", 0.4015, 0.6289, 0.0851], ["C", "2i", 0.4237, 0.651, 0.9145], ["C", "2i", 0.4776, 0.4782, 0.1712], ["H", "2i", 0.0313, 0.8837, 0.2113], ["H", "2i", 0.1567, 0.4092, 0.0488], ["H", "2i", 0.3272, 0.7295, 0.1519], ["H", "2i", 0.3652, 0.7696, 0.8486], ["H", "2i", 0.411, 0.8474, 0.3671], ["H", "2i", 0.4599, 0.4632, 0.3041], ["O", "2i", 0.3319, 0.7531, 0.4469], ["N", "2i", 0.3909, 0.0814, 0.8383], ["Cl", "2i", 0.1326, 0.4618, 0.6712], ["Cl", "2i", 0.2794, 0.1186, 0.4682]], "relaxed_in": "r²SCAN+rVV10", "before_relaxation": {"source": "a measured one from the Crystallography Open Database", "space_group": "P-1", "cell": {"a": 7.42, "b": 8.386, "c": 8.808, "alpha": 73.82, "beta": 66.99, "gamma": 79.04}, "sites": [["C", "2i", 0.0027, 0.0134, 0.232], ["C", "2i", 0.0698, 0.3043, 0.1434], ["C", "2i", 0.0793, 0.6665, 0.7099], ["C", "2i", 0.11, 0.1436, 0.1145], ["C", "2i", 0.1452, 0.9538, 0.6215], ["C", "2i", 0.1902, 0.7945, 0.5888], ["C", "2i", 0.2648, 0.1107, 0.9624], ["C", "2i", 0.4019, 0.6233, 0.0873], ["C", "2i", 0.4228, 0.6469, 0.9191], ["C", "2i", 0.4788, 0.4766, 0.1685], ["H", "2i", 0.0308, 0.9042, 0.2118], ["H", "2i", 0.1437, 0.3921, 0.0634], ["H", "2i", 0.3343, 0.7083, 0.1469], ["H", "2i", 0.3696, 0.7479, 0.864], ["H", "2i", 0.3866, 0.8412, 0.3865], ["H", "2i", 0.4643, 0.4607, 0.2837], ["O", "2i", 0.3305, 0.7557, 0.4492], ["N", "2i", 0.3864, 0.0844, 0.8409], ["Cl", "2i", 0.1324, 0.469, 0.6705], ["Cl", "2i", 0.2756, 0.1146, 0.4722]]}}, "notes_on_the_results": {"notes": ["DFT reaches this structure both by itself and after a learned potential has taken the relaxation's first steps. No distortion of lower symmetry was looked for, except any that an order of spins or orbitals brings, so the crystal may be unstable against one.", "Its volume ends 6% smaller than in the measured structure from which it began. The calculation leaves out thermal and zero-point expansion.", "The strongest bonds, judged by their lengths, form separate C₇H₃ONCl₂ and C₆H₆ groups, and the shortest contact between those is H–N at 1.83 Å. That joins two of one kind of part, and not parts of different kinds. Between atoms other than H it is O–N at 2.71 Å.", "No moments survive from a start with parallel spins.", "The band gap is direct, at the zone-boundary point k = (0.5, 0, 0.5). The valence bands are as high at a point near k = (0.38, −0.37, 0.38), to within 0.01 eV. Here k is in the reciprocal axes of the conventional cell."]}, "run_times": {"relaxation_and_ground_state": ["The learned potential PET-MAD, first guess at the structure, which DFT may not use (40 atoms): 48 s on 4 vCPUs (AMD EPYC).", "r²SCAN+rVV10 single point, 2 runs (40 atoms, 3×3×3 k-mesh, spin-polarised): 16 to 21 s each on 16 vCPUs (Intel Xeon).", "r²SCAN+rVV10 relaxation, 4 runs (40 atoms): from 10 s (24 k-points, 2 steps) to 39 s (3×3×3 k-mesh, 12 steps) on 16 vCPUs, summing to 97 s.", "r²SCAN+rVV10 single point with band energies, 2 runs (40 atoms, 24 k-points): 7 s (bands at 38 k-points) and 18 s (bands at 117 k-points) on 16 vCPUs.", "Together these used 46 vCPU-minutes."]}}